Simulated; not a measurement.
{"formula": "TmPO4", "space_group": "I4_1/amd", "property": "relaxed structure and ground state", "method": {"name": "r²SCANh", "program": "our DFT code", "in_general": "The crystal is relaxed with density functional theory in our DFT code, a plane-wave PAW code, using r²SCANh, a hybrid of r²SCAN with a tenth of exact exchange, with spin. DFT starts from a learned potential's guess (PET-MAD or PET-OMat) where that lies near the starting structure, and from the starting structure too where the guess goes far. A few collinear magnetic orders are tried wherever a moment survives, and the relaxation keeps the starting symmetry unless such an order lowers it. All this is at 0 K, for perfectly ordered crystals, without zero-point energy, spin–orbit coupling, a Hubbard U or long-range dispersion forces. Here r²SCAN relaxes each crystal first and searches its magnetic orders. r²SCANh then relaxes it again on a coarser k-mesh, and its energy is corrected to the usual mesh by the change that r²SCAN shows between the two. That leaves an error of about 2 meV per atom in an insulator, and up to 20 in a metal. Where both functionals give a crystal no moments and a gap of over 0.15 eV, and r²SCAN shows that the coarser mesh displaces its structure, that is corrected in the same way.", "caveats": ["Holding 4f in the core can leave false steps in formation energy against La and Lu, which keep it in the valence. We haven't measured them in r²SCANh. A frozen 4f shell overstates the lanthanides' contraction. In our r²SCAN tests against measured cells, insulators' volumes were typically 2% too large with Pr or Nd and 1 to 2% too small with Dy to Tm, against 0.5% too large with Y, La or Lu.", "Our PAW files hold the 4f electrons of Tm in the core, as those of a trivalent ion, so its 4f moments and levels are left out unless a method treats that shell by name."]}, "notes": ["Tm is calculated as trivalent, with its 4f electrons held in the core, so their moment and levels are left out. Its PAW file is pslibrary's, regenerated by Quantum ESPRESSO 7.5's atomic code with an added f projector that was set by agreement with VASP.", "Holding 4f in the core can leave false steps in formation energy against La and Lu, which keep it in the valence. We haven't measured them in r²SCANh. A frozen 4f shell overstates the lanthanides' contraction. In our r²SCAN tests against measured cells, insulators' volumes were typically 2% too large with Pr or Nd and 1 to 2% too small with Dy to Tm, against 0.5% too large with Y, La or Lu."], "values": {"volume_Å3_per_atom": 11.39, "density_g_per_cm3": 6.41, "formation_energy_eV_per_atom": -3.374, "band_gap_eV": 7.99, "least_direct_gap_eV": 7.99, "magnetic_order_without_4f_moments": "none"}, "structure": {"origin_choice": 2, "cell": {"a": 6.787, "c": 5.937}, "sites": [["Tm", "4a", 0, 0.75, 0.125], ["P", "4b", 0, 0.25, 0.375], ["O", "16h", 0, 0.0737, 0.213]], "relaxed_in": "r²SCANh", "starting_structure": "a measured one from the Crystallography Open Database", "before_relaxation": {"space_group": "I4_1/amd", "origin_choice": 2, "cell": {"a": 6.829, "c": 5.98}, "sites": [["Tm", "4a", 0, 0.75, 0.125], ["P", "4b", 0, 0.25, 0.375], ["O", "16h", 0, 0.072, 0.213]]}}, "measured": ["Measured at an unlisted temperature: a = 6.829 Å and c = 5.980 Å (Ni et al., American Mineralogist 80, 21, 1995; COD 9001659). The relaxed volume is 1.9% smaller. In the measured cell, the relaxed fractional coordinates put every atom within 0.02 Å of its measured place."], "notes_on_the_results": {"notes": ["Relaxed TmPO₄: space group I4_1/amd, 12 atoms in the primitive cell, 11.39 Å³ per atom, 6.41 g/cm³", "Neighbours: Tm has 8 O (4 at 2.26 and 4 at 2.34 Å) [distorted TmO₈ triangular dodecahedron]. P has 4 O at 1.54 Å. O has 1 P at 1.54 Å and 2 Tm at 2.26 and 2.34 Å. The shortest Tm–Tm distance is 3.70 Å.", "Formation energy: −3.374 eV per atom, from hcp Tm (space group P6_3/mmc, with weak ferromagnetic 5d moments in r²SCANh), black P (space group Cmce; measured enthalpies start from red P or else from white P, which lies higher) and O₂ molecules.", "Magnetism: no moments. Tm's 4f moment is left out, since its 4f electrons are held in the core.", "r²SCAN had relaxed the crystal to 11.47 Å³ per atom.", "Band gap (r²SCANh): 7.99 eV, direct, at Γ. On this structure r²SCAN's gap is 7.06 eV, and direct."]}, "run_times": {"this_calculation": ["Our DFT code, r²SCAN single point, 4 runs (12 atoms): from 4 s (3×3×3 k-mesh) to 7 s (4×4×4 k-mesh, spin-polarised) on 4 vCPUs (AMD EPYC), summing to 23 s.", "Our DFT code, r²SCAN relaxation (12 atoms, 4×4×4 k-mesh, 6 steps): 7 s on 4 vCPUs (AMD EPYC).", "Our DFT code, r²SCANh relaxation (12 atoms, 3×3×3 k-mesh, 4 steps): 30 s on 16 vCPUs (AMD EPYC).", "Our DFT code, r²SCAN single point with band energies, 2 runs (12 atoms, 4×4×4 k-mesh): 5 s (bands at 3 k-points) and 7 s (bands at 50 k-points) on 4 vCPUs (AMD EPYC).", "Our DFT code, r²SCANh single point with band energies (12 atoms, 32 k-points, bands at 1 k-point): 28 s on 16 vCPUs (Intel Xeon).", "Together these used 18 vCPU-minutes."]}}